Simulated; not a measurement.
{"formula": "Sr4Y3F17", "space_group": "P1", "property": "relaxed structure and formation energy", "method": {"name": "r²SCAN", "program": "dft", "known_error": "On oxides and halides in our tests, it missed measured formation enthalpies by 0.07 eV per atom and volumes by 1% on average. Its competing phases and elements may have used any of our builds. Put on one zero, their energies agreed within 0.13 meV per atom in nine of ten, but about one magnetic run in fifty ended in another state."}, "notes": ["A learned potential took the relaxation's first steps, and DFT finished it. No distortion of lower symmetry was looked for, except any that an order of spins or orbitals brings, so the crystal may be unstable against one.", "The hull is built from a list of measured and predicted phases of these elements, in the same method. Most of those were relaxed by a learned potential and then loosely by DFT, which in a few left the potential's cell as it was.", "In our tests the cohesive energies of 22 transition metals missed by 0.4 eV per atom on average, and a compound carries its elements' errors in proportion.", "A label such as Sr1 counts that element's sites, in the structure's order.", "The formation energy is relative to fcc Sr (ferromagnetic in r²SCAN, unlike the real metal; the moments lower that metal by about 8 meV per Sr atom), hcp Y (ferromagnetic in r²SCAN, unlike the real metal; the moments lower that metal by about 40 meV per Y atom) and F₂ molecules.", "Our list of phases has no other structure of this formula, so none was compared.", "The gap of a halide in r²SCAN is typically 25 to 35% too narrow, by our tests."], "structure": {"cell": {"a": 8.978, "b": 8.976, "c": 9.016, "alpha": 73.23, "beta": 72.82, "gamma": 73.05}, "sites": [["Sr", "1a", 0, 0, 0], ["Sr", "1a", 0.0421, 0.6352, 0.7751], ["Sr", "1a", 0.1974, 0.9481, 0.3508], ["Sr", "1a", 0.2472, 0.5878, 0.1515], ["Sr", "1a", 0.3493, 0.2048, 0.9389], ["Sr", "1a", 0.4107, 0.8445, 0.7319], ["Sr", "1a", 0.5708, 0.1627, 0.3035], ["Sr", "1a", 0.6096, 0.7957, 0.094], ["Y", "1a", 0.1482, 0.2884, 0.574], ["Y", "1a", 0.4803, 0.5147, 0.4988], ["Y", "1a", 0.6879, 0.4384, 0.883], ["Y", "1a", 0.7679, 0.0571, 0.6521], ["Y", "1a", 0.8336, 0.7247, 0.4271], ["Y", "1a", 0.9097, 0.3739, 0.2107], ["F", "1a", 0.0464, 0.818, 0.2578], ["F", "1a", 0.0543, 0.5539, 0.4942], ["F", "1a", 0.088, 0.1583, 0.1309], ["F", "1a", 0.1083, 0.3138, 0.3345], ["F", "1a", 0.1329, 0.4438, 0.0145], ["F", "1a", 0.1679, 0.7595, 0.9035], ["F", "1a", 0.2192, 0.1092, 0.7864], ["F", "1a", 0.267, 0.4113, 0.688], ["F", "1a", 0.2809, 0.7298, 0.5865], ["F", "1a", 0.2965, 0.9083, 0.0437], ["F", "1a", 0.3277, 0.07, 0.4939], ["F", "1a", 0.3522, 0.3875, 0.3921], ["F", "1a", 0.3783, 0.6889, 0.2955], ["F", "1a", 0.4411, 0.0403, 0.1788], ["F", "1a", 0.4712, 0.3531, 0.0613], ["F", "1a", 0.504, 0.5179, 0.7362], ["F", "1a", 0.5087, 0.6479, 0.9654], ["F", "1a", 0.5591, 0.2464, 0.5791], ["F", "1a", 0.5566, 0.979, 0.8313], ["F", "1a", 0.5845, 0.7324, 0.4179], ["F", "1a", 0.6387, 0.4515, 0.2693], ["F", "1a", 0.6549, 0.9412, 0.5279], ["F", "1a", 0.6966, 0.21, 0.8292], ["F", "1a", 0.7531, 0.6521, 0.6962], ["F", "1a", 0.7804, 0.4611, 0.4783], ["F", "1a", 0.7592, 0.9262, 0.2084], ["F", "1a", 0.795, 0.2515, 0.0802], ["F", "1a", 0.8162, 0.5517, 0.9931], ["F", "1a", 0.8422, 0.1568, 0.3865], ["F", "1a", 0.8519, 0.8825, 0.8693], ["F", "1a", 0.9158, 0.6215, 0.2082], ["F", "1a", 0.9506, 0.8528, 0.553], ["F", "1a", 0.9543, 0.3621, 0.7789], ["F", "1a", 1.0025, 0.1087, 0.626]], "relaxed_in": "r²SCAN", "before_relaxation": {"source": "a guess, made by putting other elements into another crystal's structure, and relaxing or resizing it with learned potentials", "space_group": "P1", "cell": {"a": 8.97, "b": 9.001, "c": 9.045, "alpha": 72.96, "beta": 72.96, "gamma": 73.23}, "sites": [["Sr", "1a", 0, 0, 0], ["Sr", "1a", 0.0405, 0.638, 0.7733], ["Sr", "1a", 0.2001, 0.9431, 0.3485], ["Sr", "1a", 0.2479, 0.588, 0.1516], ["Sr", "1a", 0.3533, 0.2045, 0.9373], ["Sr", "1a", 0.409, 0.8448, 0.7334], ["Sr", "1a", 0.5677, 0.1648, 0.3036], ["Sr", "1a", 0.6125, 0.7929, 0.097], ["Y", "1a", 0.1466, 0.2914, 0.5761], ["Y", "1a", 0.4799, 0.5167, 0.5034], ["Y", "1a", 0.6856, 0.442, 0.8778], ["Y", "1a", 0.7643, 0.0592, 0.6533], ["Y", "1a", 0.8288, 0.7278, 0.4312], ["Y", "1a", 0.9122, 0.3719, 0.2014], ["F", "1a", 0.0446, 0.8128, 0.2588], ["F", "1a", 0.0493, 0.5572, 0.5016], ["F", "1a", 0.0898, 0.1566, 0.132], ["F", "1a", 0.0985, 0.3261, 0.3374], ["F", "1a", 0.1326, 0.445, 0.0146], ["F", "1a", 0.1654, 0.76, 0.9049], ["F", "1a", 0.2198, 0.1102, 0.787], ["F", "1a", 0.2658, 0.4125, 0.6899], ["F", "1a", 0.2775, 0.7323, 0.5859], ["F", "1a", 0.2938, 0.9057, 0.0468], ["F", "1a", 0.3211, 0.073, 0.4931], ["F", "1a", 0.351, 0.3889, 0.3942], ["F", "1a", 0.3794, 0.6855, 0.2976], ["F", "1a", 0.4423, 0.0391, 0.178], ["F", "1a", 0.4705, 0.3541, 0.0624], ["F", "1a", 0.4903, 0.5284, 0.744], ["F", "1a", 0.5099, 0.6467, 0.9698], ["F", "1a", 0.554, 0.2473, 0.5823], ["F", "1a", 0.5558, 0.9763, 0.8327], ["F", "1a", 0.5788, 0.7397, 0.4187], ["F", "1a", 0.6435, 0.4529, 0.2765], ["F", "1a", 0.6515, 0.9452, 0.5281], ["F", "1a", 0.6849, 0.2144, 0.8296], ["F", "1a", 0.7491, 0.6632, 0.7016], ["F", "1a", 0.7589, 0.471, 0.5127], ["F", "1a", 0.7593, 0.9293, 0.2101], ["F", "1a", 0.7932, 0.2533, 0.0781], ["F", "1a", 0.8162, 0.5513, 0.9915], ["F", "1a", 0.8385, 0.1635, 0.3878], ["F", "1a", 0.8508, 0.8854, 0.8702], ["F", "1a", 0.8985, 0.6185, 0.2185], ["F", "1a", 0.9487, 0.8592, 0.5508], ["F", "1a", 0.9528, 0.3642, 0.7817], ["F", "1a", 0.9942, 0.117, 0.632]]}}, "values": {"formation_energy_eV_per_atom": -4.388, "energy_above_hull_meV_per_atom": 0, "cohesive_energy_eV_per_atom": 5.82, "band_gap_eV": 7.34, "gap_is_direct": true, "least_direct_gap_eV": 7.34, "density_g_per_cm3": 4.82, "volume_Å3_per_atom": 13.49, "magnetic_order": "none", "dimensions_of_bonding": 3, "is_polar": true, "nearest_neighbours_Å": {"Y–F": 2.21, "Sr–F": 2.45, "F–F": 2.62}, "neighbours": {"Sr1": "11 F (8 at 2.47 to 2.66 and 3 at 3.22 to 3.34 Å) [1 more F at 3.55 Å]", "Sr2 and Sr7": "10 F at 2.46 to 2.84 Å", "Sr3 and Sr6": "11 F at 2.45 to 3.17 Å [more F from 3.58 Å]", "Sr4 and Sr8": "11 F at 2.46 to 3.05 Å", "Sr5": "9 F at 2.46 to 2.99 Å [1 more F at 3.21 Å]", "Y1, Y3 and Y4": "8 F at 2.21 to 2.32 Å [YF₈ square antiprism]", "Y2, Y5 and Y6": "9 F at 2.22 to 2.59 Å", "F1, F3, F5, F7, F9, F11, F13, F15, F17, F19, F26 and F30": "1 Y at 2.24 to 2.37 Å and 3 Sr at 2.46 to 2.63 Å", "F2, F4, F21, F24, F31 and F34": "2 Y at 2.22 to 2.27 Å (124 to 149° apart) and 2 Sr at 2.75 to 3.22 Å", "F6 and F14": "4 Sr at 2.45 to 2.49 Å", "F8, F12, F22, F27, F28 and F32": "2 Y at 2.27 to 2.42 Å and 2 Sr at 2.49 to 2.62 Å", "F10": "8 F at 2.62 to 2.73 Å and 6 Sr at 2.66 to 2.88 Å", "F16, F18, F23 and F33": "2 Y at 2.21 to 2.27 Å (140 to 149° apart) and 1 Sr at 2.76 to 2.99 Å", "F20 and F29": "2 Y at 2.24 to 2.27 Å (123 to 142° apart) and 2 Sr (1 at 2.74 to 2.76 and 1 at 3.10 to 3.17 Å)", "F25": "3 Y (1 at 2.44, 1 at 2.55 and 1 at 2.59 Å)"}, "shortest_distances_of_other_pairs_Å": {"Sr–Y": 3.79, "Sr–Sr": 3.82, "Y–Y": 3.85}, "lowest_mixture_of_other_formulas": [{"formula": "SrYF5", "space_group": "C2/c", "share_of_atoms": 0.875, "formation_energy_eV_per_atom": -4.386, "structure_is_by_analogy": true}, {"formula": "SrF2", "space_group": "Fm-3m", "share_of_atoms": 0.125, "formation_energy_eV_per_atom": -4.24, "structure_is_from": "the Materials Project"}], "energy_above_that_mixture_meV_per_atom": -20}, "notes_on_the_results": {"notes": ["Through its 9 to 11 F, each Sr shares faces with 0 to 4 Sr and 0 to 3 Y, edges with 3 to 6 Sr and 2 to 4 Y, and corners with 2 to 4 Sr and 0 to 1 Y. Through its 8 to 9 F, each Y shares faces with 3 to 4 Sr, edges with 3 to 4 Sr and 1 to 3 Y, and corners with 0 to 1 Sr and 2 to 4 Y.", "The relaxed crystal is itself among the listed phases, one built by analogy with a form of Pb₄Y₃F₁₇.", "No moments survive from a start with parallel spins.", "The band gap is direct, at Γ. The valence bands are as high at the zone-boundary point k = (0.5, 0, 0), to within 0.01 eV. Here k is in the reciprocal axes of the conventional cell."]}, "run_times": {"relaxation_and_ground_state": ["The learned potential PET-MAD, first guess at the structure, which DFT may not use (48 atoms): 14 s on 4 vCPUs (Intel Xeon).", "r²SCAN single point, 2 runs (48 atoms): 56 s (72 k-points) and 58 s (3×3×3 k-mesh, spin-polarised) on 16 vCPUs (AMD EPYC).", "r²SCAN relaxation (48 atoms, 3×3×3 k-mesh, 8 steps): 77 s on 16 vCPUs (AMD EPYC).", "r²SCAN single point with band energies, 2 runs (48 atoms, 3×3×3 k-mesh): 48 s (bands at 21 k-points) and 78 s (bands at 52 k-points) on 16 vCPUs (AMD EPYC).", "Together these used 85 vCPU-minutes."]}}